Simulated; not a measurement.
{"formula": "BiMg2VO6", "space_group": "Pnma", "property": "formation and cohesive energy", "units": {"formation energy": "eV per atom", "cohesive energy": "eV per atom"}, "notes": ["These energies are for 0 K, without zero-point motion, and without spin–orbit coupling unless their method names it.", "The starting structure is a calculated one from the Materials Project, with 40 atoms in the primitive cell.", "The ground states with a U are in PBE+U (U = 2.4 eV on V).", "A method without structure_from relaxed the crystal itself. Its time sums all of its runs on this crystal, with any search of magnetic orders. A method with structure_from starts from that ground state, whose runs its time leaves out, and so does one with relaxed_again_from, which then relaxes the crystal by its own method. Runs on elements and free atoms, which many crystals share, are mostly left out too. Machines differ, so like runs' times can differ severalfold. K-points are counted before symmetry."], "calculated": {"the local density approximation": [{"method": "LDA", "program": "dft", "notes": ["Its PAW files were made for PBE, and in tests two programs' LDA formation energies typically differed by 0.01 eV per atom, and by 0.02 in oxides."], "values": {"formation energy": -2.559}, "vCPU_hours": 0.26, "longest_run": "LDA single point (40 atoms, 24 k-points, spin-polarised): 46 s on 4 vCPUs (Intel Xeon)"}], "GGAs": [{"method": "BLYP", "program": "dft", "values": {"formation energy": -2.442}, "vCPU_hours": 0.38, "longest_run": "BLYP single point (40 atoms, 24 k-points, spin-polarised): 36 s on 4 vCPUs (AMD EPYC)"}, {"method": "PBE", "program": "dft", "values": {"formation energy": -2.285}, "vCPU_hours": 0.35, "longest_run": "PBE single point (40 atoms, 24 k-points, spin-polarised): 35 s on 4 vCPUs (AMD EPYC)"}, {"method": "PBEsol", "program": "dft", "values": {"formation energy": -2.325}, "vCPU_hours": 0.34, "longest_run": "PBEsol single point (40 atoms, 24 k-points, spin-polarised): 36 s on 4 vCPUs (AMD EPYC)"}, {"method": "revPBE", "program": "dft", "values": {"formation energy": -2.162}, "vCPU_hours": 0.3, "longest_run": "revPBE single point (40 atoms, 24 k-points, spin-polarised): 36 s on 4 vCPUs (AMD EPYC)"}, {"method": "RPBE", "program": "dft", "values": {"formation energy": -2.159}, "vCPU_hours": 0.31, "longest_run": "RPBE single point (40 atoms, 24 k-points, spin-polarised): 36 s on 4 vCPUs (AMD EPYC)"}], "GGAs with dispersion forces": [{"method": "PBE+D3", "program": "dft", "values": {"formation energy": -2.32}, "vCPU_hours": 0.32, "longest_run": "PBE+D3 single point (40 atoms, 24 k-points, spin-polarised): 36 s on 4 vCPUs (AMD EPYC)"}, {"method": "revPBE+D3", "program": "dft", "values": {"formation energy": -2.231}, "vCPU_hours": 0.38, "longest_run": "revPBE+D3 single point (40 atoms, 24 k-points, spin-polarised): 36 s on 4 vCPUs (AMD EPYC)"}], "meta-GGAs": [{"method": "r²SCAN", "program": "dft", "values": {"formation energy": -2.481, "cohesive energy": 5.22}, "vCPU_hours": 0.59, "longest_run": "r²SCAN single point with band energies (40 atoms, 24 k-points, bands at 60 k-points): 29 s on 16 vCPUs (Intel Xeon)"}, {"method": "r²SCAN+D3", "program": "dft", "values": {"formation energy": -2.501}, "vCPU_hours": 0.56, "longest_run": "r²SCAN+D3 single point with band energies (40 atoms, 24 k-points, bands at 60 k-points): 31 s on 16 vCPUs (AMD EPYC)"}, {"method": "r²SCAN+D4", "program": "dft", "values": {"formation energy": -2.53}, "vCPU_hours": 0.57, "longest_run": "r²SCAN+D4 single point with band energies (40 atoms, 24 k-points, bands at 60 k-points): 28 s on 16 vCPUs (AMD EPYC)"}, {"method": "r²SCAN+rVV10", "program": "dft", "values": {"formation energy": -2.519, "cohesive energy": 5.34}, "vCPU_hours": 0.57, "longest_run": "r²SCAN+rVV10 single point with band energies (40 atoms, 24 k-points, bands at 60 k-points): 30 s on 16 vCPUs (Intel Xeon)"}, {"method": "r²SCAN+rVV10, corrected for spin–orbit coupling", "program": "dft", "structure_from": "r²SCAN+rVV10", "spin_orbit_shift_from": {"formation energy": "r²SCAN+rVV10+SOC"}, "values": {"formation energy": -2.477}, "vCPU_hours": 0.18, "longest_run": "r²SCAN+rVV10+SOC single point with band energies (40 atoms, 12 k-points, bands at 14 k-points): 40 s on 16 vCPUs (Intel Xeon)"}, {"method": "r²SCAN, corrected for spin–orbit coupling", "program": "dft", "structure_from": "r²SCAN", "spin_orbit_shift_from": {"formation energy": "r²SCAN+SOC"}, "values": {"formation energy": -2.439}, "vCPU_hours": 0.19, "longest_run": "r²SCAN+SOC single point with band energies (40 atoms, 12 k-points, bands at 13 k-points): 43 s on 16 vCPUs (AMD EPYC)"}], "functionals with a Hubbard U": [{"method": "PBE+U", "program": "dft", "is_fitted_to_such_measurements": true, "notes": ["The reference energies of O₂, F₂, Cl₂ and each metal with a U, and most values of U, were fitted to measured formation enthalpies, which may have included this crystal's."], "values": {"formation energy": -2.477}, "vCPU_hours": 0.39, "longest_run": "PBE+U single point (40 atoms, 24 k-points, spin-polarised): 41 s on 4 vCPUs (AMD EPYC)"}], "hybrid functionals": [{"method": "B3LYP", "program": "dft", "values": {}, "vCPU_hours": 1.5, "longest_run": "B3LYP relaxation (40 atoms, 8 k-points, 8 steps): 2.3 min on 16 vCPUs (AMD EPYC)"}, {"method": "HSE06", "program": "dft", "values": {"formation energy": -2.331}, "vCPU_hours": 1.4, "longest_run": "HSE06 relaxation (40 atoms, 8 k-points, 6 steps): 77 s on 16 vCPUs (AMD EPYC)", "notes_on_the_results": {"notes": ["Its formation energy is from rhombohedral Bi (space group R-3m), hcp Mg (space group P6_3/mmc), bcc V (space group Im-3m, ferromagnetic in the lowest state that our search found in HSE06, unlike the real metal; the moments lower it by about 35 meV per atom) and O₂ molecules."]}}, {"method": "HSE06+D3", "program": "dft", "values": {"formation energy": -2.347}, "vCPU_hours": 1.3, "longest_run": "HSE06+D3 relaxation (40 atoms, 8 k-points, 7 steps): 73 s on 16 vCPUs (AMD EPYC)", "notes_on_the_results": {"notes": ["Its formation energy is from rhombohedral Bi (space group R-3m), hcp Mg (space group P6_3/mmc), bcc V (space group Im-3m, ferromagnetic in the lowest state that our search found in HSE06+D3, unlike the real metal; the moments lower it by about 35 meV per atom) and O₂ molecules."]}}, {"method": "HSEsol", "program": "dft", "values": {"formation energy": -2.382}, "vCPU_hours": 3.9, "longest_run": "HSEsol relaxation (40 atoms, 8 k-points, 8 steps): 7.1 min on 16 vCPUs (AMD EPYC)", "notes_on_the_results": {"notes": ["Its formation energy is from rhombohedral Bi (space group R-3m), hcp Mg (space group P6_3/mmc), bcc V (space group Im-3m, ferromagnetic in the lowest state that our search found in HSEsol, unlike the real metal) and O₂ molecules."]}}, {"method": "PBE0", "program": "dft", "values": {}, "vCPU_hours": 1.4, "longest_run": "PBE0 single point with band energies (40 atoms, 18 k-points, bands at 2 k-points): 91 s on 16 vCPUs (AMD EPYC)"}, {"method": "r²SCAN0", "program": "dft", "values": {}, "vCPU_hours": 1.4, "longest_run": "r²SCAN0 relaxation (40 atoms, 8 k-points, 7 steps): 1.8 min on 16 vCPUs (AMD EPYC)"}, {"method": "r²SCANh", "program": "dft", "values": {}, "vCPU_hours": 1.3, "longest_run": "r²SCANh relaxation (40 atoms, 8 k-points, 6 steps): 83 s on 16 vCPUs (AMD EPYC)"}, {"method": "HSE06, corrected for spin–orbit coupling", "program": "dft", "structure_from": "HSE06", "spin_orbit_shift_from": {"formation energy": "r²SCAN+SOC"}, "values": {"formation energy": -2.288}, "vCPU_hours": 1.3, "longest_run": "HSE06+SOC single point with band energies (40 atoms, 8 k-points, bands at 1 k-point): 8.8 min on 8 vCPUs (Intel Xeon)", "notes_on_the_results": {"notes": ["Its formation energy is from rhombohedral Bi (space group R-3m), hcp Mg (space group P6_3/mmc), bcc V (space group Im-3m, ferromagnetic in the lowest state that our search found in HSE06, unlike the real metal; the moments lower it by about 35 meV per atom) and O₂ molecules."]}}]}}